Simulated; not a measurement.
{"material": "amorphous Sc₀.₈Nb₀.₂O₁.₇ on 4H-SiC", "family": "amorphous insulators on GaN and silicon carbide", "design": {"channel": "4H-SiC", "host": "Sc", "guest": "Nb", "share": 0.2, "nitrogen": 0}, "what": "one periodic stack of amorphous Sc₀.₈Nb₀.₂O₁.₇ and 4H-SiC(0001), with two interfaces", "formula": "Nb7Sc29C120H24O73Si120", "method": "Quenched from the melt with the learned potential PET-MAD, and partly relaxed in r²SCAN with the channel's inner planes held. The barriers use this stack's line-up, HSE06 edges for the channel, and dielectric-dependent PBE0 edges for the vibrating glass. The channel is two mirrored halves, whose backs are capped with hydrogen and face each other across a gap.", "check_against_measurements": {"summary": "Barriers for holes were compared with 18 photoemission values from three groups, mostly of simple oxides on GaN. A change of insulator within one group's values was 0.63 eV off, against 1.03 eV for predicting no change, but among the metal oxides alone it was hardly better than predicting no change. Barriers for electrons failed the same check (1.6 eV off, no better than no change), and oxynitrides, the interface's own dipole and the other properties are unchecked.", "properties": {"barrier for holes": {"bar": "missed, with an error in a change of 0.63 eV, where 0.5 was allowed and predicting no change gives 1.03", "least_change_taken_as_resolved": "0.65 eV"}}, "failed": {"barrier for electrons": "an error in a change of 1.63 eV, against a bar of 0.50 and 1.60 for predicting no change"}}, "known_limit": "Against 12 measured cases on GaN and SiC, ten of this method's conduction edges were within about 0.8 eV, as often high as low. MgO's was about 3 eV too low, and that of an oxide of Al and Ti 1.5 eV too high. So a change in the barrier for electrons between insulators was no better than predicting none.", "caveats": ["By our own rule, a cell is partly crystallised if its cations' strongest Bragg peak is over half a perfect crystal's. Glassy ones have 0.15 to 0.4 of it, and some lie between.", "The hybrid's gaps of these glasses can miss those of real films by about 2 eV either way. Silica's is 9.9 eV against a measured 8.9 (Afanas'ev and Stesmans, 2000), and MgO's barriers on GaN are 2.3 eV for holes and 0.1 for electrons, against a measured 1.2 and 2.8 (Supardan and colleagues, 2019)."], "quench_ps": 14.4, "partly_crystallised": false, "strongest_bragg_peak_of_the_cations": 0.34, "barriers_ev": {"electrons": 0.057, "holes": 2.379}, "r2scan_gap_at_one_k_point_ev": 2.113, "largest_force_left_ev_angstrom": 0.095, "structure_from_learned_potential": {"lattice_angstrom": [[9.228, 5.328, 0.0], [-9.228, 5.328, 0.0], [0.0, 0.0, 43.474]], "sites_fractional": [["Si", 0.9981, 0.4976, 0.63], ["Si", 0.1629, 0.8323, 0.6311], ["Si", 0.9983, 0.9995, 0.6312], ["Si", 0.1642, 0.3314, 0.6308], ["Si", 0.3309, 0.6641, 0.6309], ["Si", 0.3316, 0.1657, 0.6315], ["Si", 0.4978, 0.4984, 0.6309], ["Si", 0.6647, 0.8317, 0.6309], ["Si", 0.4999, 0.9986, 0.631], ["Si", 0.6614, 0.3293, 0.6302], ["Si", 0.8317, 0.6673, 0.6307], ["Si", 0.8285, 0.1631, 0.6305], ["C", 0.1648, 0.6658, 0.6164], ["C", 0.3317, 0.9979, 0.6171], ["C", 0.1653, 0.1659, 0.6165], ["C", 0.3317, 0.4983, 0.6164], ["C", 0.4973, 0.8313, 0.6165], ["C", 0.4979, 0.3328, 0.616], ["C", 0.6644, 0.6643, 0.6162], ["C", 0.8314, 0.9989, 0.6163], ["C", 0.6641, 0.1652, 0.6158], ["C", 0.8306, 0.4983, 0.6167], ["C", 0.9979, 0.8324, 0.616], ["C", 0.997, 0.3306, 0.6162], ["Si", 0.1665, 0.6667, 0.5727], ["Si", 0.3329, 0.9995, 0.5731], ["Si", 0.1665, 0.1667, 0.5729], ["Si", 0.3332, 0.4995, 0.5727], ["Si", 0.4993, 0.8329, 0.5729], ["Si", 0.4995, 0.3335, 0.5726], ["Si", 0.6662, 0.666, 0.5727], ["Si", 0.8331, 0.9998, 0.5728], ["Si", 0.6662, 0.1664, 0.5725], ["Si", 0.8326, 0.4997, 0.5727], ["Si", 0.9996, 0.8332, 0.5727], ["Si", 0.9994, 0.3327, 0.5726], ["C", 0.1667, 0.5, 0.5581], ["C", 0.3333, 0.8333, 0.5581], ["C", 0.1667, 1.0, 0.5581], ["C", 0.3333, 0.3333, 0.5581], ["C", 0.5, 0.6667, 0.5581], ["C", 0.5, 0.1667, 0.5581], ["C", 0.6667, 0.5, 0.5581], ["C", 0.8333, 0.8333, 0.5581], ["C", 0.6667, 1.0, 0.5581], ["C", 0.8333, 0.3333, 0.5581], ["C", 0.0, 0.6667, 0.5581], ["C", 0.0, 0.1667, 0.5581], ["Si", 0.1667, 0.5, 0.5145], ["Si", 0.3333, 0.8333, 0.5145], ["Si", 0.1667, 1.0, 0.5145], ["Si", 0.3333, 0.3333, 0.5145], ["Si", 0.5, 0.6667, 0.5145], ["Si", 0.5, 0.1667, 0.5145], ["Si", 0.6667, 0.5, 0.5145], ["Si", 0.8333, 0.8333, 0.5145], ["Si", 0.6667, 1.0, 0.5145], ["Si", 0.8333, 0.3333, 0.5145], ["Si", 0.0, 0.6667, 0.5145], ["Si", 0.0, 0.1667, 0.5145], ["C", 0.1667, 0.6667, 0.5], ["C", 0.3333, 0.0, 0.5], ["C", 0.1667, 0.1667, 0.5], ["C", 0.3333, 0.5, 0.5], ["C", 0.5, 0.8333, 0.5], ["C", 0.5, 0.3333, 0.5], ["C", 0.6667, 0.6667, 0.5], ["C", 0.8333, 0.0, 0.5], ["C", 0.6667, 0.1667, 0.5], ["C", 0.8333, 0.5, 0.5], ["C", 0.0, 0.8333, 0.5], ["C", 0.0, 0.3333, 0.5], ["Si", 0.1667, 0.6667, 0.4566], ["Si", 0.3333, 0.0, 0.4566], ["Si", 0.1667, 0.1667, 0.4566], ["Si", 0.3333, 0.5, 0.4566], ["Si", 0.5, 0.8333, 0.4566], ["Si", 0.5, 0.3333, 0.4566], ["Si", 0.6667, 0.6667, 0.4566], ["Si", 0.8333, 0.0, 0.4566], ["Si", 0.6667, 0.1667, 0.4566], ["Si", 0.8333, 0.5, 0.4566], ["Si", 0.0, 0.8333, 0.4566], ["Si", 0.0, 0.3333, 0.4566], ["C", 1.0, 0.5, 0.4423], ["C", 0.1667, 0.8333, 0.4423], ["C", 0.0, 0.0, 0.4423], ["C", 0.1667, 0.3333, 0.4423], ["C", 0.3333, 0.6667, 0.4423], ["C", 0.3333, 0.1667, 0.4423], ["C", 0.5, 0.5, 0.4423], ["C", 0.6667, 0.8333, 0.4423], ["C", 0.5, 1.0, 0.4423], ["C", 0.6667, 0.3333, 0.4423], ["C", 0.8333, 0.6667, 0.4423], ["C", 0.8333, 0.1667, 0.4423], ["Si", 1.0, 0.5, 0.3987], ["Si", 0.1667, 0.8333, 0.3987], ["Si", 0.0, 0.0, 0.3987], ["Si", 0.1667, 0.3333, 0.3987], ["Si", 0.3333, 0.6667, 0.3987], ["Si", 0.3333, 0.1667, 0.3987], ["Si", 0.5, 0.5, 0.3987], ["Si", 0.6667, 0.8333, 0.3987], ["Si", 0.5, 1.0, 0.3987], ["Si", 0.6667, 0.3333, 0.3987], ["Si", 0.8333, 0.6667, 0.3987], ["Si", 0.8333, 0.1667, 0.3987], ["C", 0.1667, 0.6667, 0.3842], ["C", 0.3333, 0.0, 0.3842], ["C", 0.1667, 0.1667, 0.3842], ["C", 0.3333, 0.5, 0.3842], ["C", 0.5, 0.8333, 0.3842], ["C", 0.5, 0.3333, 0.3842], ["C", 0.6667, 0.6667, 0.3842], ["C", 0.8333, 0.0, 0.3842], ["C", 0.6667, 0.1667, 0.3842], ["C", 0.8333, 0.5, 0.3842], ["C", 0.0, 0.8333, 0.3842], ["C", 0.0, 0.3333, 0.3842], ["H", 0.1667, 0.6667, 0.3596], ["H", 0.3333, 0.0, 0.3596], ["H", 0.1667, 0.1667, 0.3596], ["H", 0.3333, 0.5, 0.3596], ["H", 0.5, 0.8333, 0.3596], ["H", 0.5, 0.3333, 0.3596], ["H", 0.6667, 0.6667, 0.3596], ["H", 0.8333, 0.0, 0.3596], ["H", 0.6667, 0.1667, 0.3596], ["H", 0.8333, 0.5, 0.3596], ["H", 0.0, 0.8333, 0.3596], ["H", 0.0, 0.3333, 0.3596], ["Si", 0.004, 0.5081, 0.9988], ["Si", 0.1664, 0.8372, 0.0003], ["Si", 0.9993, 0.0057, 0.999], ["Si", 0.1659, 0.3357, 0.9992], ["Si", 0.3339, 0.6692, 0.0012], ["Si", 0.3335, 0.1692, 0.9985], ["Si", 0.4995, 0.5003, 0.9984], ["Si", 0.6691, 0.8362, 0.0003], ["Si", 0.5023, 0.0069, 0.001], ["Si", 0.6712, 0.3385, 0.0014], ["Si", 0.835, 0.6689, 0.9998], ["Si", 0.832, 0.1701, 0.9999], ["C", 0.1685, 0.6711, 0.0148], ["C", 0.3333, 0.003, 0.0141], ["C", 0.1669, 0.1698, 0.0137], ["C", 0.3338, 0.5011, 0.0139], ["C", 0.5019, 0.837, 0.0143], ["C", 0.5009, 0.3357, 0.014], ["C", 0.6668, 0.6675, 0.0137], ["C", 0.8331, 0.0035, 0.0145], ["C", 0.6681, 0.1708, 0.0154], ["C", 0.8377, 0.5055, 0.0147], ["C", 0.9993, 0.8376, 0.0139], ["C", 0.0004, 0.3381, 0.0134], ["Si", 0.1666, 0.6673, 0.058], ["Si", 0.3332, 0.0006, 0.0577], ["Si", 0.1667, 0.1671, 0.0574], ["Si", 0.3335, 0.4998, 0.0576], ["Si", 0.5004, 0.834, 0.0579], ["Si", 0.4998, 0.3338, 0.0575], ["Si", 0.6666, 0.6664, 0.0575], ["Si", 0.8334, 0.0006, 0.0578], ["Si", 0.667, 0.1673, 0.0583], ["Si", 0.8345, 0.5012, 0.058], ["Si", 0.9997, 0.8341, 0.0576], ["Si", 0.0001, 0.3344, 0.0574], ["C", 0.1667, 0.5, 0.0723], ["C", 0.3333, 0.8333, 0.0723], ["C", 0.1667, 1.0, 0.0723], ["C", 0.3333, 0.3333, 0.0723], ["C", 0.5, 0.6667, 0.0723], ["C", 0.5, 0.1667, 0.0723], ["C", 0.6667, 0.5, 0.0723], ["C", 0.8333, 0.8333, 0.0723], ["C", 0.6667, 1.0, 0.0723], ["C", 0.8333, 0.3333, 0.0723], ["C", 0.0, 0.6667, 0.0723], ["C", 0.0, 0.1667, 0.0723], ["Si", 0.1667, 0.5, 0.1158], ["Si", 0.3333, 0.8333, 0.1158], ["Si", 0.1667, 1.0, 0.1158], ["Si", 0.3333, 0.3333, 0.1158], ["Si", 0.5, 0.6667, 0.1158], ["Si", 0.5, 0.1667, 0.1158], ["Si", 0.6667, 0.5, 0.1158], ["Si", 0.8333, 0.8333, 0.1158], ["Si", 0.6667, 1.0, 0.1158], ["Si", 0.8333, 0.3333, 0.1158], ["Si", 0.0, 0.6667, 0.1158], ["Si", 0.0, 0.1667, 0.1158], ["C", 0.1667, 0.6667, 0.1303], ["C", 0.3333, 0.0, 0.1303], ["C", 0.1667, 0.1667, 0.1303], ["C", 0.3333, 0.5, 0.1303], ["C", 0.5, 0.8333, 0.1303], ["C", 0.5, 0.3333, 0.1303], ["C", 0.6667, 0.6667, 0.1303], ["C", 0.8333, 0.0, 0.1303], ["C", 0.6667, 0.1667, 0.1303], ["C", 0.8333, 0.5, 0.1303], ["C", 0.0, 0.8333, 0.1303], ["C", 0.0, 0.3333, 0.1303], ["Si", 0.1667, 0.6667, 0.1738], ["Si", 0.3333, 0.0, 0.1738], ["Si", 0.1667, 0.1667, 0.1738], ["Si", 0.3333, 0.5, 0.1738], ["Si", 0.5, 0.8333, 0.1738], ["Si", 0.5, 0.3333, 0.1738], ["Si", 0.6667, 0.6667, 0.1738], ["Si", 0.8333, 0.0, 0.1738], ["Si", 0.6667, 0.1667, 0.1738], ["Si", 0.8333, 0.5, 0.1738], ["Si", 0.0, 0.8333, 0.1738], ["Si", 0.0, 0.3333, 0.1738], ["C", 1.0, 0.5, 0.1881], ["C", 0.1667, 0.8333, 0.1881], ["C", 0.0, 0.0, 0.1881], ["C", 0.1667, 0.3333, 0.1881], ["C", 0.3333, 0.6667, 0.1881], ["C", 0.3333, 0.1667, 0.1881], ["C", 0.5, 0.5, 0.1881], ["C", 0.6667, 0.8333, 0.1881], ["C", 0.5, 1.0, 0.1881], ["C", 0.6667, 0.3333, 0.1881], ["C", 0.8333, 0.6667, 0.1881], ["C", 0.8333, 0.1667, 0.1881], ["Si", 1.0, 0.5, 0.2317], ["Si", 0.1667, 0.8333, 0.2317], ["Si", 0.0, 0.0, 0.2317], ["Si", 0.1667, 0.3333, 0.2317], ["Si", 0.3333, 0.6667, 0.2317], ["Si", 0.3333, 0.1667, 0.2317], ["Si", 0.5, 0.5, 0.2317], ["Si", 0.6667, 0.8333, 0.2317], ["Si", 0.5, 1.0, 0.2317], ["Si", 0.6667, 0.3333, 0.2317], ["Si", 0.8333, 0.6667, 0.2317], ["Si", 0.8333, 0.1667, 0.2317], ["C", 0.1667, 0.6667, 0.2462], ["C", 0.3333, 0.0, 0.2462], ["C", 0.1667, 0.1667, 0.2462], ["C", 0.3333, 0.5, 0.2462], ["C", 0.5, 0.8333, 0.2462], ["C", 0.5, 0.3333, 0.2462], ["C", 0.6667, 0.6667, 0.2462], ["C", 0.8333, 0.0, 0.2462], ["C", 0.6667, 0.1667, 0.2462], ["C", 0.8333, 0.5, 0.2462], ["C", 0.0, 0.8333, 0.2462], ["C", 0.0, 0.3333, 0.2462], ["H", 0.1667, 0.6667, 0.2708], ["H", 0.3333, 0.0, 0.2708], ["H", 0.1667, 0.1667, 0.2708], ["H", 0.3333, 0.5, 0.2708], ["H", 0.5, 0.8333, 0.2708], ["H", 0.5, 0.3333, 0.2708], ["H", 0.6667, 0.6667, 0.2708], ["H", 0.8333, 0.0, 0.2708], ["H", 0.6667, 0.1667, 0.2708], ["H", 0.8333, 0.5, 0.2708], ["H", 0.0, 0.8333, 0.2708], ["H", 0.0, 0.3333, 0.2708], ["O", 0.8698, 0.5116, 0.7783], ["Sc", 0.5878, 0.0402, 0.8126], ["O", 0.8208, 0.1632, 0.6686], ["Sc", 0.321, 0.4896, 0.6988], ["O", 0.8687, 0.8187, 0.7845], ["Sc", 0.0251, 0.8784, 0.6987], ["O", 0.0386, 0.8514, 0.8404], ["O", 0.2648, 0.0688, 0.7889], ["O", 0.6874, 0.3475, 0.9641], ["O", 0.5164, 0.3829, 0.8323], ["O", 0.6746, 0.507, 0.7186], ["O", 0.761, 0.0215, 0.7922], ["Sc", 0.8475, 0.9857, 0.7506], ["O", 0.0327, 0.0937, 0.788], ["O", 0.3426, 0.1739, 0.6684], ["O", 0.8667, 0.9928, 0.9058], ["Sc", 0.5063, 0.8426, 0.9402], ["Sc", 0.9912, 0.29, 0.6987], ["O", 0.3713, 0.5203, 0.845], ["O", 0.3343, 0.334, 0.7221], ["O", 0.3401, 0.6713, 0.9634], ["O", 0.8511, 0.4904, 0.8476], ["O", 0.984, 0.01, 0.9615], ["O", 0.5637, 0.2879, 0.9124], ["O", 0.2742, 0.0328, 0.8911], ["Sc", 0.7155, 0.4174, 0.8104], ["O", 0.1377, 0.4251, 0.9001], ["O", 0.781, 0.1828, 0.8394], ["Nb", 0.2274, 0.354, 0.8687], ["O", 0.1454, 0.1886, 0.9034], ["O", 0.4939, 0.4977, 0.6699], ["O", 0.3186, 0.3637, 0.7852], ["O", 0.1401, 0.4855, 0.7199], ["O", 0.9821, 0.3312, 0.7844], ["Sc", 0.1695, 0.6723, 0.6952], ["O", 0.8305, 0.6675, 0.669], ["O", 0.8371, 0.2294, 0.9034], ["O", 0.4972, 0.4959, 0.9602], ["Sc", 0.6612, 0.685, 0.6968], ["O", 0.164, 0.0023, 0.7329], ["Nb", 0.6497, 0.117, 0.702], ["Sc", 0.8385, 0.8354, 0.934], ["O", 0.0022, 0.9966, 0.6683], ["O", 0.9898, 0.8149, 0.9058], ["O", 0.4212, 0.0033, 0.8412], ["O", 0.9972, 0.4977, 0.6681], ["Sc", 0.9869, 0.191, 0.9314], ["O", 0.5758, 0.2104, 0.8012], ["Sc", 0.9341, 0.3941, 0.8742], ["Sc", 0.736, 0.8403, 0.8199], ["Sc", 0.3914, 0.1671, 0.8263], ["O", 0.5145, 0.0162, 0.9633], ["O", 0.5403, 0.7093, 0.7917], ["Sc", 0.3286, 0.9759, 0.7502], ["O", 0.9863, 0.6428, 0.7225], ["O", 0.0586, 0.3331, 0.8455], ["O", 0.3311, 0.1674, 0.9616], ["Nb", 0.9428, 0.1888, 0.8119], ["O", 0.7032, 0.6664, 0.8435], ["O", 0.827, 0.1723, 0.9622], ["O", 0.1531, 0.8285, 0.9627], ["O", 0.8127, 0.303, 0.7157], ["Sc", 0.8105, 0.6332, 0.754], ["O", 0.4476, 0.6943, 0.9082], ["O", 0.9039, 0.0157, 0.8454], ["O", 0.2059, 0.735, 0.9053], ["O", 0.8344, 0.6655, 0.9613], ["Sc", 0.4788, 0.3058, 0.6988], ["O", 0.1602, 0.3383, 0.6686], ["Sc", 0.1914, 0.1945, 0.7522], ["O", 0.3185, 0.6516, 0.6688], ["O", 0.2196, 0.192, 0.8481], ["Sc", 0.8253, 0.488, 0.694], ["Nb", 0.0679, 0.9038, 0.7986], ["O", 0.1616, 0.3392, 0.9612], ["Sc", 0.8546, 0.6557, 0.8706], ["O", 0.6549, 0.324, 0.6686], ["Nb", 0.0526, 0.6881, 0.9303], ["Sc", 0.3475, 0.2073, 0.9177], ["Sc", 0.3671, 0.9201, 0.8823], ["Sc", 0.0511, 0.5355, 0.7611], ["O", 0.46, 0.9194, 0.777], ["O", 0.6047, 0.8582, 0.8518], ["O", 0.8907, 0.5338, 0.9065], ["Sc", 0.664, 0.1876, 0.933], ["O", 0.6341, 0.522, 0.7826], ["O", 0.0194, 0.5361, 0.9612], ["O", 0.521, 0.0077, 0.6686], ["O", 0.3089, 0.7962, 0.7295], ["O", 0.8338, 0.8144, 0.725], ["Nb", 0.4731, 0.5008, 0.8051], ["Sc", 0.3125, 0.5083, 0.9323], ["O", 0.1145, 0.7831, 0.7794], ["O", 0.663, 0.8228, 0.6678], ["Sc", 0.5442, 0.6465, 0.8752], ["O", 0.0044, 0.1578, 0.7298], ["O", 0.2551, 0.604, 0.7776], ["Sc", 0.6584, 0.482, 0.9333], ["O", 0.152, 0.8246, 0.6693], ["O", 0.6706, 0.8348, 0.962], ["O", 0.6806, 0.9968, 0.7269], ["O", 0.3936, 0.4229, 0.8991], ["Nb", 0.4179, 0.737, 0.759], ["O", 0.5001, 0.1385, 0.7229], ["Sc", 0.7502, 0.0371, 0.8752], ["O", 0.5607, 0.9968, 0.905], ["O", 0.7022, 0.6512, 0.9044], ["O", 0.482, 0.6572, 0.726], ["Sc", 0.0636, 0.0073, 0.8764]]}, "structure_after_r2scan": {"lattice_angstrom": [[9.228, 5.328, 0.0], [-9.228, 5.328, 0.0], [0.0, 0.0, 43.474]], "sites_fractional": [["Si", 0.9987, 0.4969, 0.6298], ["Si", 0.1638, 0.8313, 0.6309], ["Si", 0.9989, 0.9987, 0.6309], ["Si", 0.1645, 0.3302, 0.6304], ["Si", 0.3314, 0.6631, 0.6308], ["Si", 0.3322, 0.165, 0.6312], ["Si", 0.4982, 0.4974, 0.6307], ["Si", 0.6653, 0.8306, 0.6308], ["Si", 0.501, 0.9982, 0.6308], ["Si", 0.6619, 0.3281, 0.63], ["Si", 0.8322, 0.6664, 0.6305], ["Si", 0.8291, 0.1622, 0.6301], ["C", 0.1654, 0.6651, 0.6163], ["C", 0.3324, 0.9974, 0.6171], ["C", 0.1658, 0.165, 0.6163], ["C", 0.3322, 0.4975, 0.6163], ["C", 0.498, 0.8306, 0.6166], ["C", 0.4985, 0.332, 0.616], ["C", 0.6649, 0.6636, 0.6161], ["C", 0.8318, 0.9979, 0.6162], ["C", 0.6648, 0.1646, 0.6156], ["C", 0.831, 0.4975, 0.6167], ["C", 0.9986, 0.8317, 0.616], ["C", 0.9975, 0.3299, 0.6161], ["Si", 0.1666, 0.6667, 0.5727], ["Si", 0.3331, 0.9993, 0.5731], ["Si", 0.1665, 0.1664, 0.5728], ["Si", 0.3334, 0.4995, 0.5727], ["Si", 0.4994, 0.8328, 0.5729], ["Si", 0.4997, 0.3333, 0.5726], ["Si", 0.6663, 0.6659, 0.5727], ["Si", 0.8331, 0.9996, 0.5727], ["Si", 0.6662, 0.1662, 0.5724], ["Si", 0.8327, 0.4996, 0.5727], ["Si", 0.9997, 0.8331, 0.5726], ["Si", 0.9994, 0.3324, 0.5725], ["C", 0.1667, 0.5, 0.5581], ["C", 0.3333, 0.8333, 0.5581], ["C", 0.1667, 1.0, 0.5581], ["C", 0.3333, 0.3333, 0.5581], ["C", 0.5, 0.6667, 0.5581], ["C", 0.5, 0.1667, 0.5581], ["C", 0.6667, 0.5, 0.5581], ["C", 0.8333, 0.8333, 0.5581], ["C", 0.6667, 1.0, 0.5581], ["C", 0.8333, 0.3333, 0.5581], ["C", 0.0, 0.6667, 0.5581], ["C", 0.0, 0.1667, 0.5581], ["Si", 0.1667, 0.5, 0.5145], ["Si", 0.3333, 0.8333, 0.5145], ["Si", 0.1667, 1.0, 0.5145], ["Si", 0.3333, 0.3333, 0.5145], ["Si", 0.5, 0.6667, 0.5145], ["Si", 0.5, 0.1667, 0.5145], ["Si", 0.6667, 0.5, 0.5145], ["Si", 0.8333, 0.8333, 0.5145], ["Si", 0.6667, 1.0, 0.5145], ["Si", 0.8333, 0.3333, 0.5145], ["Si", 0.0, 0.6667, 0.5145], ["Si", 0.0, 0.1667, 0.5145], ["C", 0.1667, 0.6667, 0.5], ["C", 0.3333, 0.0, 0.5], ["C", 0.1667, 0.1667, 0.5], ["C", 0.3333, 0.5, 0.5], ["C", 0.5, 0.8333, 0.5], ["C", 0.5, 0.3333, 0.5], ["C", 0.6667, 0.6667, 0.5], ["C", 0.8333, 0.0, 0.5], ["C", 0.6667, 0.1667, 0.5], ["C", 0.8333, 0.5, 0.5], ["C", 0.0, 0.8333, 0.5], ["C", 0.0, 0.3333, 0.5], ["Si", 0.1667, 0.6667, 0.4566], ["Si", 0.3333, 0.0, 0.4566], ["Si", 0.1667, 0.1667, 0.4566], ["Si", 0.3333, 0.5, 0.4566], ["Si", 0.5, 0.8333, 0.4566], ["Si", 0.5, 0.3333, 0.4566], ["Si", 0.6667, 0.6667, 0.4566], ["Si", 0.8333, 0.0, 0.4566], ["Si", 0.6667, 0.1667, 0.4566], ["Si", 0.8333, 0.5, 0.4566], ["Si", 0.0, 0.8333, 0.4566], ["Si", 0.0, 0.3333, 0.4566], ["C", 1.0, 0.5, 0.4423], ["C", 0.1667, 0.8333, 0.4423], ["C", 0.0, 0.0, 0.4423], ["C", 0.1667, 0.3333, 0.4423], ["C", 0.3333, 0.6667, 0.4423], ["C", 0.3333, 0.1667, 0.4423], ["C", 0.5, 0.5, 0.4423], ["C", 0.6667, 0.8333, 0.4423], ["C", 0.5, 1.0, 0.4423], ["C", 0.6667, 0.3333, 0.4423], ["C", 0.8333, 0.6667, 0.4423], ["C", 0.8333, 0.1667, 0.4423], ["Si", 1.0, 0.5, 0.3987], ["Si", 0.1667, 0.8333, 0.3987], ["Si", 0.0, 0.0, 0.3987], ["Si", 0.1667, 0.3333, 0.3987], ["Si", 0.3333, 0.6667, 0.3987], ["Si", 0.3333, 0.1667, 0.3987], ["Si", 0.5, 0.5, 0.3987], ["Si", 0.6667, 0.8333, 0.3987], ["Si", 0.5, 1.0, 0.3987], ["Si", 0.6667, 0.3333, 0.3987], ["Si", 0.8333, 0.6667, 0.3987], ["Si", 0.8333, 0.1667, 0.3987], ["C", 0.1667, 0.6667, 0.3842], ["C", 0.3333, 0.0, 0.3842], ["C", 0.1667, 0.1667, 0.3842], ["C", 0.3333, 0.5, 0.3842], ["C", 0.5, 0.8333, 0.3842], ["C", 0.5, 0.3333, 0.3842], ["C", 0.6667, 0.6667, 0.3842], ["C", 0.8333, 0.0, 0.3842], ["C", 0.6667, 0.1667, 0.3842], ["C", 0.8333, 0.5, 0.3842], ["C", 0.0, 0.8333, 0.3842], ["C", 0.0, 0.3333, 0.3842], ["H", 0.1667, 0.6667, 0.3596], ["H", 0.3333, 0.0, 0.3596], ["H", 0.1667, 0.1667, 0.3596], ["H", 0.3333, 0.5, 0.3596], ["H", 0.5, 0.8333, 0.3596], ["H", 0.5, 0.3333, 0.3596], ["H", 0.6667, 0.6667, 0.3596], ["H", 0.8333, 0.0, 0.3596], ["H", 0.6667, 0.1667, 0.3596], ["H", 0.8333, 0.5, 0.3596], ["H", 0.0, 0.8333, 0.3596], ["H", 0.0, 0.3333, 0.3596], ["Si", 0.0039, 0.5063, 0.999], ["Si", 0.1666, 0.8359, 0.0002], ["Si", 0.9997, 0.0042, 0.999], ["Si", 0.1658, 0.3342, 0.9991], ["Si", 0.3338, 0.6682, 0.001], ["Si", 0.3339, 0.1683, 0.9985], ["Si", 0.4999, 0.4994, 0.9986], ["Si", 0.6695, 0.8351, 0.0003], ["Si", 0.5023, 0.0057, 0.0007], ["Si", 0.6709, 0.3368, 0.0013], ["Si", 0.8352, 0.6671, 0.9998], ["Si", 0.8322, 0.1688, 0.9999], ["C", 0.1687, 0.6701, 0.0146], ["C", 0.3335, 0.0019, 0.0139], ["C", 0.1672, 0.1687, 0.0135], ["C", 0.3338, 0.5003, 0.0137], ["C", 0.5021, 0.8361, 0.0141], ["C", 0.5012, 0.3348, 0.0139], ["C", 0.6672, 0.6667, 0.0135], ["C", 0.8336, 0.0025, 0.0144], ["C", 0.6681, 0.1695, 0.0152], ["C", 0.8373, 0.5038, 0.0146], ["C", 0.9997, 0.8364, 0.0137], ["C", 0.0005, 0.3367, 0.0134], ["Si", 0.1667, 0.6671, 0.0579], ["Si", 0.3332, 0.0003, 0.0576], ["Si", 0.1666, 0.1669, 0.0573], ["Si", 0.3333, 0.4994, 0.0576], ["Si", 0.5005, 0.8339, 0.0579], ["Si", 0.4998, 0.3335, 0.0575], ["Si", 0.6667, 0.6662, 0.0575], ["Si", 0.8334, 0.0005, 0.0578], ["Si", 0.6669, 0.167, 0.0582], ["Si", 0.8344, 0.5009, 0.0579], ["Si", 0.9997, 0.834, 0.0575], ["Si", 1.0, 0.334, 0.0574], ["C", 0.1667, 0.5, 0.0723], ["C", 0.3333, 0.8333, 0.0723], ["C", 0.1667, 1.0, 0.0723], ["C", 0.3333, 0.3333, 0.0723], ["C", 0.5, 0.6667, 0.0723], ["C", 0.5, 0.1667, 0.0723], ["C", 0.6667, 0.5, 0.0723], ["C", 0.8333, 0.8333, 0.0723], ["C", 0.6667, 1.0, 0.0723], ["C", 0.8333, 0.3333, 0.0723], ["C", 0.0, 0.6667, 0.0723], ["C", 0.0, 0.1667, 0.0723], ["Si", 0.1667, 0.5, 0.1158], ["Si", 0.3333, 0.8333, 0.1158], ["Si", 0.1667, 1.0, 0.1158], ["Si", 0.3333, 0.3333, 0.1158], ["Si", 0.5, 0.6667, 0.1158], ["Si", 0.5, 0.1667, 0.1158], ["Si", 0.6667, 0.5, 0.1158], ["Si", 0.8333, 0.8333, 0.1158], ["Si", 0.6667, 1.0, 0.1158], ["Si", 0.8333, 0.3333, 0.1158], ["Si", 0.0, 0.6667, 0.1158], ["Si", 0.0, 0.1667, 0.1158], ["C", 0.1667, 0.6667, 0.1303], ["C", 0.3333, 0.0, 0.1303], ["C", 0.1667, 0.1667, 0.1303], ["C", 0.3333, 0.5, 0.1303], ["C", 0.5, 0.8333, 0.1303], ["C", 0.5, 0.3333, 0.1303], ["C", 0.6667, 0.6667, 0.1303], ["C", 0.8333, 0.0, 0.1303], ["C", 0.6667, 0.1667, 0.1303], ["C", 0.8333, 0.5, 0.1303], ["C", 0.0, 0.8333, 0.1303], ["C", 0.0, 0.3333, 0.1303], ["Si", 0.1667, 0.6667, 0.1738], ["Si", 0.3333, 0.0, 0.1738], ["Si", 0.1667, 0.1667, 0.1738], ["Si", 0.3333, 0.5, 0.1738], ["Si", 0.5, 0.8333, 0.1738], ["Si", 0.5, 0.3333, 0.1738], ["Si", 0.6667, 0.6667, 0.1738], ["Si", 0.8333, 0.0, 0.1738], ["Si", 0.6667, 0.1667, 0.1738], ["Si", 0.8333, 0.5, 0.1738], ["Si", 0.0, 0.8333, 0.1738], ["Si", 0.0, 0.3333, 0.1738], ["C", 1.0, 0.5, 0.1881], ["C", 0.1667, 0.8333, 0.1881], ["C", 0.0, 0.0, 0.1881], ["C", 0.1667, 0.3333, 0.1881], ["C", 0.3333, 0.6667, 0.1881], ["C", 0.3333, 0.1667, 0.1881], ["C", 0.5, 0.5, 0.1881], ["C", 0.6667, 0.8333, 0.1881], ["C", 0.5, 1.0, 0.1881], ["C", 0.6667, 0.3333, 0.1881], ["C", 0.8333, 0.6667, 0.1881], ["C", 0.8333, 0.1667, 0.1881], ["Si", 1.0, 0.5, 0.2317], ["Si", 0.1667, 0.8333, 0.2317], ["Si", 0.0, 0.0, 0.2317], ["Si", 0.1667, 0.3333, 0.2317], ["Si", 0.3333, 0.6667, 0.2317], ["Si", 0.3333, 0.1667, 0.2317], ["Si", 0.5, 0.5, 0.2317], ["Si", 0.6667, 0.8333, 0.2317], ["Si", 0.5, 1.0, 0.2317], ["Si", 0.6667, 0.3333, 0.2317], ["Si", 0.8333, 0.6667, 0.2317], ["Si", 0.8333, 0.1667, 0.2317], ["C", 0.1667, 0.6667, 0.2462], ["C", 0.3333, 0.0, 0.2462], ["C", 0.1667, 0.1667, 0.2462], ["C", 0.3333, 0.5, 0.2462], ["C", 0.5, 0.8333, 0.2462], ["C", 0.5, 0.3333, 0.2462], ["C", 0.6667, 0.6667, 0.2462], ["C", 0.8333, 0.0, 0.2462], ["C", 0.6667, 0.1667, 0.2462], ["C", 0.8333, 0.5, 0.2462], ["C", 0.0, 0.8333, 0.2462], ["C", 0.0, 0.3333, 0.2462], ["H", 0.1667, 0.6667, 0.2708], ["H", 0.3333, 0.0, 0.2708], ["H", 0.1667, 0.1667, 0.2708], ["H", 0.3333, 0.5, 0.2708], ["H", 0.5, 0.8333, 0.2708], ["H", 0.5, 0.3333, 0.2708], ["H", 0.6667, 0.6667, 0.2708], ["H", 0.8333, 0.0, 0.2708], ["H", 0.6667, 0.1667, 0.2708], ["H", 0.8333, 0.5, 0.2708], ["H", 0.0, 0.8333, 0.2708], ["H", 0.0, 0.3333, 0.2708], ["O", 0.8701, 0.5001, 0.7774], ["Sc", 0.5871, 0.0293, 0.813], ["O", 0.8215, 0.162, 0.6682], ["Sc", 0.3221, 0.4858, 0.6981], ["O", 0.8697, 0.8128, 0.7846], ["Sc", 0.0268, 0.8778, 0.6981], ["O", 0.039, 0.8436, 0.8409], ["O", 0.2665, 0.0603, 0.7887], ["O", 0.6859, 0.3437, 0.9639], ["O", 0.5238, 0.3751, 0.8328], ["O", 0.6763, 0.5046, 0.7184], ["O", 0.7626, 0.0127, 0.792], ["Sc", 0.8479, 0.9814, 0.7501], ["O", 0.0366, 0.0873, 0.7882], ["O", 0.3431, 0.1731, 0.6682], ["O", 0.8681, 0.9881, 0.9057], ["Sc", 0.5075, 0.84, 0.9403], ["Sc", 0.9925, 0.2833, 0.6983], ["O", 0.3743, 0.5121, 0.845], ["O", 0.3343, 0.3304, 0.7218], ["O", 0.3406, 0.6696, 0.9631], ["O", 0.8582, 0.487, 0.8476], ["O", 0.9849, 0.0069, 0.9613], ["O", 0.565, 0.2852, 0.9119], ["O", 0.2747, 0.0252, 0.8913], ["Sc", 0.7205, 0.4064, 0.8104], ["O", 0.1414, 0.4212, 0.9001], ["O", 0.7803, 0.1733, 0.8387], ["Nb", 0.2292, 0.3474, 0.8689], ["O", 0.1458, 0.1829, 0.9032], ["O", 0.4953, 0.4958, 0.6697], ["O", 0.3279, 0.3552, 0.7856], ["O", 0.1403, 0.479, 0.7193], ["O", 0.9829, 0.3195, 0.7842], ["Sc", 0.1701, 0.6688, 0.695], ["O", 0.8314, 0.6655, 0.6689], ["O", 0.8392, 0.225, 0.903], ["O", 0.498, 0.4955, 0.9602], ["Sc", 0.6628, 0.6832, 0.6967], ["O", 0.1691, 0.9987, 0.7322], ["Nb", 0.6517, 0.1154, 0.7017], ["Sc", 0.8385, 0.8315, 0.9345], ["O", 0.0023, 0.9957, 0.6681], ["O", 0.9888, 0.8097, 0.906], ["O", 0.42, 0.9949, 0.8411], ["O", 0.9982, 0.4961, 0.6679], ["Sc", 0.9873, 0.1853, 0.9319], ["O", 0.5765, 0.2, 0.8008], ["Sc", 0.9422, 0.3951, 0.8757], ["Sc", 0.7357, 0.8321, 0.8197], ["Sc", 0.3942, 0.1606, 0.826], ["O", 0.5152, 0.0138, 0.9629], ["O", 0.5396, 0.6993, 0.792], ["Sc", 0.3313, 0.9704, 0.7503], ["O", 0.9876, 0.6366, 0.7224], ["O", 0.0585, 0.3235, 0.8459], ["O", 0.3328, 0.1667, 0.9614], ["Nb", 0.9436, 0.1794, 0.8123], ["O", 0.7018, 0.6584, 0.8435], ["O", 0.8277, 0.1698, 0.962], ["O", 0.1538, 0.8258, 0.9623], ["O", 0.8162, 0.3009, 0.7154], ["Sc", 0.8149, 0.6279, 0.7541], ["O", 0.4473, 0.6916, 0.9081], ["O", 0.9048, 0.0083, 0.8452], ["O", 0.1998, 0.725, 0.9047], ["O", 0.8353, 0.6624, 0.9612], ["Sc", 0.4797, 0.302, 0.6987], ["O", 0.1608, 0.3354, 0.6682], ["Sc", 0.1948, 0.1881, 0.752], ["O", 0.3187, 0.6491, 0.6686], ["O", 0.2229, 0.186, 0.8483], ["Sc", 0.8268, 0.4854, 0.6937], ["Nb", 0.0682, 0.8975, 0.799], ["O", 0.1614, 0.3361, 0.961], ["Sc", 0.8545, 0.6491, 0.8708], ["O", 0.6557, 0.3214, 0.6685], ["Nb", 0.0509, 0.683, 0.931], ["Sc", 0.3478, 0.2014, 0.9177], ["Sc", 0.3663, 0.9115, 0.8823], ["Sc", 0.0487, 0.52, 0.7602], ["O", 0.4605, 0.9106, 0.777], ["O", 0.6054, 0.8529, 0.8516], ["O", 0.8887, 0.5278, 0.9069], ["Sc", 0.6651, 0.1847, 0.9329], ["O", 0.6409, 0.5158, 0.7831], ["O", 0.0189, 0.5314, 0.9612], ["O", 0.5227, 0.0072, 0.6685], ["O", 0.3081, 0.7884, 0.7299], ["O", 0.8367, 0.8107, 0.7249], ["Nb", 0.4801, 0.4935, 0.8058], ["Sc", 0.3149, 0.5054, 0.9329], ["O", 0.1108, 0.7764, 0.7791], ["O", 0.6638, 0.8202, 0.6677], ["Sc", 0.5448, 0.6426, 0.8754], ["O", 0.0075, 0.1519, 0.7296], ["O", 0.2517, 0.5938, 0.7776], ["Sc", 0.657, 0.4781, 0.9337], ["O", 0.1522, 0.8213, 0.6692], ["O", 0.6712, 0.8324, 0.9618], ["O", 0.6839, 0.9947, 0.726], ["O", 0.395, 0.4186, 0.8994], ["Nb", 0.4158, 0.7271, 0.7595], ["O", 0.5022, 0.1353, 0.7228], ["Sc", 0.7513, 0.0325, 0.8752], ["O", 0.5618, 0.9931, 0.9047], ["O", 0.7023, 0.6474, 0.9044], ["O", 0.482, 0.6532, 0.726], ["Sc", 0.064, 0.9996, 0.8769]]}, "definitions": "The barrier for holes is the channel's valence edge less the insulator's, and that for electrons is the insulator's conduction edge less the channel's. By our own rule, the glass's valence edge passes over one filled level for every 20 anions, which in oxides usually puts it 0.2 to 0.7 eV under the highest, and with nitrogen can put it further. Its conduction edge passes over up to as many empty levels that are spread over fewer than ten atoms.", "run_times": ["r²SCAN and HSE06 on the channel's crystal (8 atoms): 8 s on 16 vCPUs (Intel Xeon).", "melt, quench and vibrations of the glass with PET-MAD, 6 runs (108 atoms): 2,754 to 2,903 s each on 4 vCPUs (AMD EPYC).", "r²SCAN relaxation of the glass in the DFT code, 6 runs (108 atoms): 147 to 1,071 s each on 16 vCPUs (AMD EPYC, Intel Xeon).", "levels of the glass in the DFT code, once with HSE06 and twice with dielectric-dependent PBE0, 6 runs (108 atoms): 247 to 573 s each on 16 vCPUs (AMD EPYC, Intel Xeon).", "melt and quench of the insulator on the channel with PET-MAD, 10 runs (277 atoms): 581 to 1,814 s each on 16 vCPUs (AMD EPYC, Intel Xeon).", "r²SCAN relaxation of the stack in the DFT code, 10 runs (373 atoms): 187 to 442 s each on 16 vCPUs (Intel Xeon)."]}